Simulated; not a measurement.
{"formula": "Sb3As2", "space_group": "R-3m", "property": "electric field gradients and quadrupole couplings", "method": {"name": "r²SCAN+rVV10", "program": "dft", "known_error": "In our tests on 74 crystals, 83 quadrupole couplings of various elements lay typically 10% from the measured ones, and within 25% four times in five, though small ones can be far off."}, "notes": ["The gradients are for atoms at rest. Vzz is the tensor's principal value of largest size. A coupling is the size of eQVzz/h, for the isotope's tabulated quadrupole moment Q (Stone, IAEA, INDC(NDS)-0833, 2021). A site's number counts its element's sites in the structure's order.", "Spin–orbit coupling is left out, which can move the gradients at and beside Sb. In our tests it moved some heavy elements' by next to nothing, and Bi's in Bi₂Se₃ by over half."], "caution": "Some of these results are doubtful; see the notes after them.", "values": {"sites": {"Sb1": {"Vzz_1e21_V_per_m2": -0.94, "asymmetry": 0.0, "isotope": "121Sb", "quadrupole_coupling_size_MHz": 12.3, "highest_NQR_line_MHz": 3.69}, "Sb2": {"Vzz_1e21_V_per_m2": 1.69, "asymmetry": 0.0, "isotope": "121Sb", "quadrupole_coupling_size_MHz": 22.2, "highest_NQR_line_MHz": 6.66}, "As": {"Vzz_1e21_V_per_m2": -0.44, "asymmetry": 0.0, "Vzz_axis": "along c", "isotope": "75As", "quadrupole_coupling_size_MHz": 3.34, "highest_NQR_line_MHz": 1.67}}}, "structure": {"cell": {"a": 4.126, "c": 25.455}, "sites": [["Sb", "3a", 0, 0, 0], ["Sb", "6c", 0, 0, 0.2027], ["As", "6c", 0, 0, 0.3976]], "relaxed_in": "r²SCAN+rVV10", "starting_structure": "a calculated one from the Alexandria database"}, "ground_state": {"method": "r²SCAN+rVV10", "program": "dft", "energy_above_hull_meV_per_atom": 78, "magnetic_order": "none"}, "notes_on_the_results": {"notes": ["At As, a coarser mesh of k-points changes the gradient by 14%.", "By Löwdin's projections, As's p orbital along the axis of Vzz holds 1.15 electrons, and the two across it 1.14 each on average. These counts move charge from anions to cations, so they compare only between sites with like neighbours, and to about 0.03 electron. In our tests an imbalance of under 0.2 electron followed the gradient poorly.", "At Sb1 and Sb2, a coarser mesh of k-points may change the gradient by up to a quarter, or by 0.04 × 10²¹ V/m² where it is small."]}, "run_times": {"this_property": ["r²SCAN+rVV10 single point with electric field gradients (5 atoms, 3,200 k-points): 8 s on 16 vCPUs (AMD EPYC).", "r²SCAN+rVV10 single point with electric field gradients (5 atoms, 1,728 k-points): 17 s on 4 vCPUs (AMD EPYC).", "r²SCAN+rVV10 single point (5 atoms, 722 k-points): 17 s on 4 vCPUs (AMD EPYC).", "Together these used 4.4 vCPU-minutes."]}}